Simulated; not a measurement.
{"formula": "Nb2CoB2", "space_group": "Immm", "property": "plasma frequency and Fermi velocity", "method": {"name": "r²SCAN", "program": "Our DFT code and BoltzTraP2 26.3.1", "known_error": "In our tests on 28 metals, its plasma frequencies missed the measured ones by 13% in the median and were mostly too high, most of all in the magnets Fe and FeSn, at 1.7 and 2.6 times the measured."}, "notes": ["BoltzTraP2 interpolated the bands from 1371 irreducible k-points. The sums over the Fermi surface are at 300 K, without spin–orbit coupling. The plasma frequency is Drude's, unscreened. All electrons are taken to have one mean free path λ, which isn't calculated. Correlations that make electrons heavier are left out.", "These are the figures of the magnetic order that is given, and can change much with that order.", "The remaining notes are on the crystal's structure and ground state.", "r²SCAN puts the magnetic metals Cr, Fe and Co too low in energy beside many of their compounds, so one that has been made can seem unstable, most of all where that element is among its competing phases.", "r²SCAN can give a metal moments that are too large, or that the real one lacks, and can choose the wrong order."], "values": {"plasma_frequency_eV": 3.06, "rms_fermi_velocity_1e5_m_per_s": 3.01, "resistivity_times_mean_free_path_1e-16_ohm_m2": 17.1, "lowest_plasma_frequency_eV": 2.52, "highest_plasma_frequency_eV": 3.64, "resistivity_times_mean_free_path_along_best_axis_1e-16_ohm_m2": 12.8, "resistivity_times_mean_free_path_along_worst_axis_1e-16_ohm_m2": 24.3}, "structure": {"cell": {"a": 3.249, "b": 4.669, "c": 7.296}, "sites": [["Nb", "4i", 0, 0, 0.2923], ["Co", "2b", 0, 0.5, 0.5], ["B", "4g", 0, 0.2997, 0]], "relaxed_in": "r²SCAN", "starting_structure": "a calculated one, made by putting other elements into a structure from the Materials Project or the Crystallography Open Database and relaxing it with the learned potential PET-OMat"}, "ground_state": {"method": "r²SCAN", "program": "our DFT code", "energy_above_hull_meV_per_atom": 42, "magnetic_order": "antiferromagnetic"}, "repeats": [{"of": "a sum over the Fermi surface", "report": ["Fermi surface at 300 K, on the structure that our DFT code relaxed, by BoltzTraP2 on VASP's bands in r²SCAN without spin–orbit coupling.", "The plasma frequency is 3.64 eV along a, 2.90 along c and 2.52 along b, with a root mean square of 3.06. The root-mean-square velocity is 3.02 × 10⁵ m/s. On its own k-mesh and at 300 K, this sum has 0.43 states per eV and atom at the Fermi level.", "With one mean free path for all electrons, the resistivity times that path is 12.8 × 10⁻¹⁶ Ω m² along a, 17.8 along c and 24.3 along b, with a harmonic mean of 17.1.", "Each run chooses its own uniform k-mesh, which here has 5,200 points, so part of any difference from another run may be the mesh's."], "run_times": {"this_calculation": ["BoltzTraP2, band interpolation and Boltzmann transport, 3 runs (10 atoms, 12 bands): from 5 s (196 irreducible k-points) to 11 s (1,371 irreducible k-points) on 4 vCPUs (AMD EPYC), summing to 23 s."]}}], "notes_on_the_results": {"notes": ["The plasma frequency is 3.64 eV along a, 2.90 along c and 2.52 along b, with a root mean square of 3.06. On their own k-mesh, these sums have 0.44 states per eV and atom at the Fermi level.", "The resistivity times λ is 12.8 × 10⁻¹⁶ Ω m² along a, 17.8 along c and 24.3 along b, with a harmonic mean of 17.1."]}, "run_times": {"this_property": ["Our DFT code, r²SCAN single point with band energies, 6 runs (10 atoms, 960 k-points, spin-polarised): from 11 s (bands at 196 k-points) to 54 s (bands at 685 k-points) on 16 vCPUs, summing to 2.5 min.", "BoltzTraP2, band interpolation and Boltzmann transport, 3 runs (10 atoms, 12 bands): from 4 s (196 irreducible k-points) to 10 s (1,371 irreducible k-points) on 4 vCPUs (AMD EPYC), summing to 18 s.", "Together these used 41 vCPU-minutes."]}}